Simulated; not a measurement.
{"material": "FeGe on Ga₂AsP(001)", "family": "semiconductors under one contact", "design": {"semiconductor": "Ga2AsP", "face": "(001)", "contact": "FeGe"}, "method": "Our DFT code. The contact is strained by up to 7% to fit the semiconductor's face, in up to eight orientations. For each, the learned potential PET-MAD searches where the two crystals end and how their outer atoms lie. Cells are ranked by its interface energy plus its energy for straining 1 nm of the contact. The lowest four, of those within 0.4 J/m² of the lowest, are relaxed in r²SCAN with PAW at 480 eV. Each alternates semiconductor and contact, with no vacuum and two interfaces, which are searched separately. Unless the face is polar, its barrier is the mean of the two. The electrostatic potential in the semiconductor's middle places the bulk's HSE06 band edges against r²SCAN's Fermi level, and the result is the mean over the cells. A cell's k-mesh is shifted to leave out the zone's centre and its other high-symmetry points, so that r²SCAN's narrow gap holds the Fermi level back less. VASP supplied the edges' small steps from the k-mesh to the true extrema, and the valence edge's rise by spin–orbit coupling.", "check_against_measurements": {"summary": "The calculated electron barriers were compared with 84 published values, for cleanly laid metals and a few silicides on 16 semiconductors, and their difference between two semiconductors under one contact was 0.42 eV off (root mean square), or 0.38 eV without two partly finished cases. Diamond, SiC, GaN and ZnO were then set aside, as their barriers had been 0.6 to 1.2 eV off in separate checks of changing the contact, and on the other eleven it was 0.30 eV off, against 0.58 eV for predicting none, with barriers that were 0.16 eV too low on average, and nearly 0.4 eV on ZnS, ZnTe and CdTe. The difference between two contacts on one III–V crystal was worse than predicting none, and so was that between two nitrides or other such compounds on Si or Ge. On Ge, counting a later comparison, six of the seven contacts that were calculated under 0.35 eV measure 0.49 to 0.60. The ordered alloys, InAs, GaSb, AlSb, AlP, BP, BAs, BeTe, CdSe, the polar faces of CdS, compound contacts on any of these but Si and Ge, hole barriers, interface energies and the effect of changing the face are unchecked.", "properties": {"electron barrier": {"bar": "missed, with an error in a change of 0.42 eV, against a bar of 0.40 and 1.50 for predicting no change, once two partly finished cases are counted", "least_change_taken_as_resolved": "0.45 eV"}}, "failed": {"a barrier's change between two contacts on one III–V crystal": "an error in a change of 0.22 eV, against a bar of 0.40 and 0.17 for predicting no change", "a barrier's change between two nitrides or other such compounds on Si or Ge": "an error in a change of 0.36 eV, against a bar of 0.40 and 0.26 for predicting no change"}}, "no_result": "4 of its 4 cells gave no result, as their electrons didn't reach self-consistency, their distances or energies were impossible, or their runs were lost.", "run_times": ["structure search with the learned potential PET-MAD, 4 runs (175 to 221 atoms): 866 to 2,179 s each on 16 vCPUs (AMD EPYC, Intel Xeon)."]}